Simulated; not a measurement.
{"formula": "Mn4Nb2O9", "space_group": "P-3c1", "property": "the electronic and static permittivities, Born charges and optical vibrations at Γ", "method": {"name": "the dielectric response, starting from the crystal as relaxed in r²SCAN0", "program": "our DFT code", "run_in": "r²SCAN, with HSE06's ε∞", "as_run": ["A magnet's response isn't set up here in r²SCAN0, so the crystal was relaxed again in r²SCAN. Its cell is then the same size, and its gap on the k-mesh is 1.98 eV."], "in_general": "Perturbation theory gives the electronic permittivity and, except in most magnets, the Born charges. Where it can't take the ground state's functional, another stands in. Harmonic vibrations give the ions' part. Against measurements, r²SCAN's electronic permittivity was typically 5% off (HSE06's 2%), at worst 31% high or 66% low, and the top frequency 3%. Across 120 crystals, r²SCAN's static permittivity was typically 4% off below 20, and 21% above. Our DFT code gives the electrons' response and force constants. A repeat uses VASP. Our own scripts take slopes where runs give only forces or Berry phases, impose symmetry and sum rules, find the modes, and apply Gonze and Lee's formulas.", "caveats": ["Our DFT code calculated the vibrations at Γ and the Born charges in r²SCAN, from the forces and the Berry phases with atoms moved, for the relaxed crystal, in its magnetic order. Perturbation theory here doesn't take that functional with spin, so the electronic permittivity is HSE06's, on the same structure. In our tests HSE06's electronic permittivity was 5% below the measured one in MnO, and 7 to 25% below PBEsol+U's in four oxides."]}, "notes": ["Our DFT code calculated the vibrations at Γ and the Born charges in r²SCAN, from the forces and the Berry phases with atoms moved, for the relaxed crystal, in its magnetic order. Perturbation theory here doesn't take that functional with spin, so the electronic permittivity is HSE06's, on the same structure. In our tests HSE06's electronic permittivity was 5% below the measured one in MnO, and 7 to 25% below PBEsol+U's in four oxides."], "values": {"electronic_permittivity": "4.73 (in HSE06, on the structure from r²SCAN)", "static_permittivity": 18.8, "refractive_index": "2.175 (in HSE06, on the structure from r²SCAN)", "birefringence": "0.077 (in HSE06, on the structure from r²SCAN)", "lowest_optical_vibration_at_Γ_in_cm⁻¹": "66 (in r²SCAN)", "highest_vibration_at_Γ_without_the_longitudinal_shift_in_cm⁻¹": "733 (in r²SCAN)", "highest_vibration_at_Γ_with_the_longitudinal_shift_in_cm⁻¹": 748}, "structure": {"cell": {"a": 5.297, "c": 14.237}, "sites": [["Mn", "4d", "1/3", "2/3", 0.0183], ["Mn", "4d", "1/3", "2/3", 0.3023], ["Nb", "4c", 0, 0, 0.1424], ["O", "6f", 0.277, 0, 0.25], ["O", "12g", 0.0278, 0.3345, 0.9139]], "relaxed_in": "r²SCAN0", "starting_structure": "a measured one from the Crystallography Open Database"}, "notes_on_the_results": {"notes": ["A magnet's response isn't set up here in r²SCAN0, so the crystal was relaxed again in r²SCAN. Its cell is then the same size, and its gap on the k-mesh is 1.98 eV.", "Electronic permittivity ε∞, with the ions held: 4.84 in the plane of a and b and 4.51 along c, with a mean of 4.73. Well below the gap and above the vibrations, the mean gives a refractive index of 2.175, and the birefringence is 0.077, with the lower index for a field along c.", "Born charges in e, as means over directions: Mn1 +2.73, Mn2 +2.41 (principal values +1.84, +2.69 and +2.69), Nb +5.86, O1 −2.48 (principal values −3.12, −2.70 and −1.63), O2 −2.42 (principal values −4.06, −1.82 and −1.38).", "Static permittivity, with the ions free and the cell held: 17.7 in the plane of a and b and 20.9 along c, with a mean of 18.8. Of the 14.1 that the ions add to the mean, 2.70 comes from the vibration at 234 cm⁻¹ (kinetic energy 55% O and 43% Mn), 2.42 from that at 258 cm⁻¹ (71% O and 27% Nb) and 1.47 from that at 212 cm⁻¹ (84% Mn and 15% O). The lowest vibration that adds 0.1 or more is at 66 cm⁻¹ (42% Mn, 36% Nb and 21% O), and adds 0.26. The polar vibrations' mean frequency, weighted by what each adds and taken over inverse squares, is 217 cm⁻¹.", "Optical vibrations at Γ, without the longitudinal shift, run from 66 to 733 cm⁻¹, and number 87. The lowest one's kinetic energy is 42% Mn, 36% Nb and 21% O, and the highest one's 95% O. With the field that a long polar wave brings, the highest frequency in any direction is 748 cm⁻¹, and that vibration's kinetic energy is 78% O and 19% Nb.", "For comparison, the crystal was relaxed again and calculated wholly in PBEsol, with a U of 3.9 eV on Mn. Its volume there is 1.3% larger. That gives a mean electronic permittivity of 5.26 and a static one of 19.0, with the lowest vibration at 66 cm⁻¹."]}, "run_times": {"this_calculation": ["Our DFT code, r²SCAN relaxation (30 atoms, 36 k-points, spin-polarised, 6 steps): 31 s on 16 vCPUs (AMD EPYC).", "Our DFT code, r²SCAN single point (30 atoms, 144 k-points, spin-polarised): 45 s on 16 vCPUs (AMD EPYC).", "Our DFT code, r²SCAN single point with band energies, 2 runs (30 atoms, 144 k-points, spin-polarised): 16 s (bands at 4 k-points) and 30 s (bands at 48 k-points) on 16 vCPUs (AMD EPYC).", "Our DFT code, r²SCAN finite-difference Γ-point phonons with their ground state (30 atoms, 50 k-points, spin-polarised): 19 min on 16 vCPUs (AMD EPYC).", "Our DFT code, r²SCAN single point with Berry-phase polarisation, 16 runs (30 atoms, 72 k-points, spin-polarised): 78 s to 6.5 min each on 16 vCPUs, summing to 71 min.", "Our DFT code, HSE06 single point (30 atoms, 36 k-points, spin-polarised): 87 s on 16 vCPUs (AMD EPYC).", "Our DFT code, HSE06 DFPT permittivity and Born charges with their ground state (30 atoms, 36 k-points, spin-polarised): 15 min on 32 vCPUs (Intel Xeon).", "Our DFT code, PBEsol+U single point (30 atoms, 36 k-points, spin-polarised): 28 s on 4 vCPUs (Intel Xeon).", "Our DFT code, PBEsol+U single point (30 atoms, 144 k-points, spin-polarised): 14 s on 16 vCPUs (AMD EPYC).", "Our DFT code, PBEsol+U relaxation (30 atoms, 36 k-points, spin-polarised, 6 steps): 14 s on 16 vCPUs (AMD EPYC).", "Our DFT code, PBEsol+U single point with band energies, 2 runs (30 atoms, 144 k-points, spin-polarised): 15 s (bands at 4 k-points) and 29 s (bands at 48 k-points) on 16 vCPUs (AMD EPYC).", "Our DFT code, PBEsol+U DFPT Γ-point phonons, permittivity and Born charges with their ground state (30 atoms, 50 k-points, 72-point k-mesh for the field's response in a reduced basis, spin-polarised): 39 min on 16 vCPUs (AMD EPYC).", "Together these used 44 vCPU-hours."]}}